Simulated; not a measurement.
{"formula": "RhPd6Pt12", "space_group": "R-3", "property": "magnetic ground state among collinear orders", "method": {"name": "r²SCAN", "program": "dft", "known_error": "On metals with no moment on V to Ni or in an f shell in our tests, it told rightly whether a magnet has a net moment or is an antiferromagnet in 4 of 7, gave moments to 7 of 18 that have no magnetic order, and made weak magnets' moments several times too large. Its competing phases and elements may have used any of our builds. Put on one zero, their energies agreed within 0.13 meV per atom in nine of ten, but about one magnetic run in fifty ended in another state."}, "notes": ["The moments are spins alone, and a site's is that within a sphere whose radius is about 0.4 of its atom's shortest bond.", "A label such as Pt1 counts that element's sites, in the structure's order.", "The values with spin–orbit coupling rest on a further run, with no atom moved and the spins started along c. All the others leave it out.", "The magnetic orders were compared without spin–orbit coupling, which is strong on Rh, and can change which is lowest.", "r²SCAN can give a metal moments that are too large, or that the real one lacks, and can choose the wrong order."], "caution": "Some of these results are doubtful; see the notes after them.", "structure": {"cell": {"a": 12.102, "c": 6.797}, "sites": [["Rh", "3a", 0, 0, 0], ["Pd", "18f", 0.0168, 0.1394, 0.6669], ["Pt", "18f", 0.0349, 0.2806, 0.3294], ["Pt", "18f", 0.0718, 0.5615, 0.6676]], "relaxed_in": "r²SCAN", "starting_structure": "a calculated one from the Alexandria database"}, "values": {"magnetic_order": "ferromagnetic", "kind_of_order_is_decided_in_this_method": true, "net_moment_μB_per_formula_unit": 7.68, "magnetisation_T": 0.31, "site_moments_μB": {"Rh": 1.32, "Pd": 0.35, "Pt1": 0.35, "Pt2": 0.41}, "spin_polarisation_at_fermi_level_percent": -18, "with_spin_orbit": {"sizes_of_spin_moments_μB": {"Rh": 1.12, "Pd": 0.23, "Pt": 0.23}, "net_spin_moment_μB_per_formula_unit": 5.11}, "without_it_on_the_same_k_points": {"sizes_of_spin_moments_μB": {"Rh": 1.3, "Pd": 0.33, "Pt": 0.35}, "net_spin_moment_μB_per_formula_unit": 7.24}, "list_of_orders": [{"order": "parallel spins", "energy_meV_per_magnetic_atom": 0}, {"order": "spins opposed in none of the Rh–Rh pairs at 6.79 Å and 1/3 at 7.35 Å", "energy_meV_per_magnetic_atom": 58}, {"order": "spins opposed in none of the Rh–Rh pairs at 6.79 Å and 2/3 at 7.35 Å", "energy_meV_per_magnetic_atom": 108}, {"order": "spins opposed in all of the Rh–Rh pairs at 6.79 Å and 1/3 at 7.35 Å", "energy_meV_per_magnetic_atom": 113}]}, "ground_state": {"method": "r²SCAN", "program": "dft", "energy_above_hull_meV_per_atom": 14}, "notes_on_the_results": {"notes": ["By their coarse meshes of k-points, the list's energies can be several meV off.", "The polarisation is averaged over about 0.1 eV, and is negative since it favours the minority spin.", "This is the lowest state found from seven collinear starts. The list's distances and energies, per Rh, are from rougher runs with fewer k-points, on the structure relaxed from parallel spins. With the two compared states relaxed and with the full k-points, the best other state of short period (spins opposed in none of the pairs at 6.79 Å and 2/3 at 7.35 Å) lies 101 meV per Rh higher. Most of the moment lies outside the spheres of the atoms that count as magnetic, so these energies aren't couplings between those atoms' spins. An order that turns over less often, as with two layers up and two down, or unevenly, as with one spin in four, lies closer to parallel spins, at +58 meV per Rh in the rougher runs, but isn't counted as the best other state. The list leaves out further states, from +129 up."]}}